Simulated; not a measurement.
{"formula": "Au5Ga2Sb2", "space_group": "P-1", "property": "Mössbauer parameters", "of": {"nucleus": "197Au"}, "method": {"name": "r²SCAN", "program": "dft", "known_error": "Those of linear gold(I) were 11 to 38% too small, and those of square-planar gold(III) up to 1.9 mm/s off, most of all where the measured one is near zero."}, "notes": ["Spin–orbit coupling is left out, which can move the gradients at and beside Au and Sb. In our tests it moved some heavy elements' by next to nothing, and Bi's in Bi₂Se₃ by over half.", "The line was fitted to shifts from −1.47 to +2.45 mm/s, so one outside that range may be further off."], "values": {"sites": {"Au1": {"isomer_shift_mm_per_s": null, "quadrupole_splitting_mm_per_s": -1.03, "Vzz_1e21_V_per_m2": -9.67, "asymmetry": 0.08, "Vzz_axis": "at 41° to its shortest bond (to Sb)"}, "Au2": {"isomer_shift_mm_per_s": null, "quadrupole_splitting_mm_per_s": -0.9, "Vzz_1e21_V_per_m2": -7.84, "asymmetry": 0.71, "Vzz_axis": "towards a neighbouring Au"}, "Au3": {"isomer_shift_mm_per_s": null, "quadrupole_splitting_mm_per_s": 1.4, "Vzz_1e21_V_per_m2": 13.0, "asymmetry": 0.29, "Vzz_axis": "at 36° to its shortest bond (to Ga)"}}}, "structure": {"cell": {"a": 4.054, "b": 6.799, "c": 7.104, "alpha": 91.27, "beta": 106.91, "gamma": 98.09}, "sites": [["Au", "1a", 0, 0, 0], ["Au", "2i", 0.3211, 0.2988, 0.5304], ["Au", "2i", 0.4186, 0.686, 0.0526], ["Ga", "2i", 0.0152, 0.5303, 0.2575], ["Sb", "2i", 0.3312, 0.912, 0.7081]], "relaxed_in": "r²SCAN", "starting_structure": "a calculated one from the Alexandria database"}, "ground_state": {"method": "r²SCAN", "program": "dft", "energy_above_hull_meV_per_atom": 66, "magnetic_order": "none"}, "notes_on_the_results": {"notes": ["The parameters are for atoms at rest. Velocities are for the γ ray of 77.3 keV. The splitting has the sign of eQVzz, for the ground level's tabulated quadrupole moment Q of +547 mb (Stone, IAEA, INDC(NDS)-0833, 2021). A site's number counts its element's sites in the structure's order.", "At Au1 the isomer shift comes out as +2.03 mm/s.", "At Au2 the isomer shift comes out as +2.87 mm/s.", "At Au3 the isomer shift comes out as +2.04 mm/s.", "By Löwdin's projections in the DFT code, Au1's d orbitals hold 9.69 electrons, and dxy + dx²−y² − (dxz + dyz)/2 − dz² is +0.03, with z along the axis of Vzz; Au2's d orbitals hold 9.61 electrons, and dxy + dx²−y² − (dxz + dyz)/2 − dz² is +0.02, with z along the axis of Vzz; Au3's d orbitals hold 9.64 electrons, and dxy + dx²−y² − (dxz + dyz)/2 − dz² is −0.01, with z along the axis of Vzz. These counts move charge from anions to cations, so they compare only between sites with like neighbours, and to about 0.03 electron. A positive imbalance makes Vzz more positive, but uneven p orbitals, which aren't counted, often outweigh it.", "The isomer shift is against a source in Pt, from the density at the nucleus by a straight line that is fitted to the measured shifts of 12 sites. It misses those by nearly a fifth of their range, so the shift isn't given as a value."]}, "run_times": {"this_property": ["r²SCAN single point with electric field gradients (9 atoms, 2,352 k-points): 3.2 min on 16 vCPUs (Intel Xeon).", "r²SCAN single point with electric field gradients on a coarser k-mesh as a check (9 atoms, 1,152 k-points): 6.4 min on 16 vCPUs (Intel Xeon).", "r²SCAN single point (9 atoms, 520 k-points): 25 s on 16 vCPUs (AMD EPYC).", "Together these used 2.7 vCPU-hours."]}}